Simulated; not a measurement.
{"subject": "β-Ga₂O₃ with Hf on 2.5% of the Ga sites (9.5×10²⁰ cm⁻³)", "series": ["Dopants on 2.5% of the Ga sites of β-Ga₂O₃ (9.5×10²⁰ cm⁻³)", "Hf on Ga in β-Ga₂O₃"], "host": {"name": "β-Ga₂O₃", "space_group": "C2/m", "conventional_vectors_ang": {"a": [12.256, 0.0, 0.005], "b": [0.0, 3.04, 0.0], "c": [-1.389, 0.0, 5.641]}, "about": "Its lattice was relaxed beforehand in our DFT code, with r²SCAN.", "conduction_edge_at": "Γ", "valence_edge_at": "a point 0.70 Å⁻¹ from Γ"}, "cell": {"about": "One neutral dopant in a periodic cell with the undoped lattice, so the dopants form an ordered array, all of them substitutional, with no pairs, clusters or compensating defects. It doesn't show whether so much can be dissolved, or how much of it would be active in a real sample. In particular, one neutral dopant can't form a negative DX centre by taking another's electron.", "formula": "Ga39O60Hf", "nearest_dopants_apart_ang": 10.6, "vectors_ang": [[4.74, 7.599, 5.643], [-4.74, 7.599, -5.643], [-2.777, 0.0, 11.282]]}, "structure": {"method": "r²SCAN in VASP 6.6.1 (our patched build), on a k-mesh of 3×3×3, through Γ, with our own optimiser. PBEsol first relaxed 12 starts with no symmetry in a cell of 60 atoms: the dopant on each of the 2 distinct sites, and on the best one or two, with its neighbours moved out or in, with a bond broken in either of two ways, and shaken. r²SCAN then relaxed the lowest few there, each with the symmetry that it nearly had, and the best once more with no symmetry and a bond stretched. The lowest, and up to three others that might be lower at this concentration, were then relaxed in this cell. A form with less symmetry is taken only if it's lower by about 0.03 eV. In r²SCAN, a dopant whose valence differs from the replaced atom's began with a moment, and unless one is given lost it, or was lower without it. A hybrid's own relaxation, which wasn't run, might trap a carrier that this leaves free.", "site": "Ga 4i, beside 6 O", "point_group": "m", "keeps_the_site's_symmetry": true, "dopant's_move_ang": 0.08, "bonds_ang": ["O 2.003", "O 2.003", "O 2.014", "O 2.099", "O 2.142", "O 2.142"], "the_replaced_atom's_bonds_ang": ["O 1.938", "O 1.945", "O 1.945", "O 2.012", "O 2.073", "O 2.073"], "atoms_near_the_dopant_ang": ["Hf 0.000 0.000 0.000", "O -0.371 1.596 1.152", "O -0.371 -1.596 1.152", "O 1.994 0.000 0.286", "O -1.956 0.000 -0.762", "O 0.161 1.536 -1.485", "O 0.161 -1.536 -1.485", "Ga -0.004 3.110 -0.078", "Ga -0.004 -3.110 -0.078", "Ga -1.754 1.540 -2.198", "Ga -1.754 -1.540 -2.198", "O 1.098 0.000 3.091", "Ga 0.113 1.552 2.944", "Ga 0.113 -1.552 2.944", "Ga -3.308 0.000 0.550", "Ga 2.975 -1.556 0.565", "Ga 2.975 1.556 0.565", "O 2.477 0.000 -2.480", "Ga 1.502 1.531 -2.801", "Ga 1.502 -1.531 -2.801", "O -2.741 0.000 2.300", "O 1.897 -3.028 0.270", "O 1.897 3.028 0.270", "O -1.371 0.000 -3.312", "O -1.886 3.028 -0.762", "O -1.886 -3.028 -0.762"]}, "lattice_strain": {"method": "r²SCAN in VASP 6.6.1 (our patched build): the doped cell's stress, less the undoped cell's and corrected for the plane waves' cutoff and the forces left on its atoms, over the host's stiffness. This is the strain that would free the cell, to first order, averaged over the dopant's orientations. It includes the free carriers' own effect. The bands below are at the undoped lattice, and the gap's further change is the undoped host's under this strain, in r²SCAN.", "known_error": "Against measured lattices, for 17 dopants in Si, Ge, diamond, GaAs, GaSb and two oxides, the median error in the strain over the dopants' density was 0.25 Å³, or 9%, with every sign right, which passed our check. In those oxides, Nb's in SrTiO₃ was 1% too large, and Sn's in In₂O₃ 37% too small. It has no layered host.", "mean_linear_strain_percent": 0.435, "by_axis_percent": {"along a": 0.502, "along b": 0.419, "normal to a and b": 0.382}, "linear_strain_over_the_dopants'_density_ang3": 4.57, "gap's_further_change_eV": -0.104}, "bands": {"method": "Each method is a self-consistent run in VASP 6.6.1 (our patched build) on the structure above, with a Gaussian smearing of 0.08 eV and no spin–orbit coupling. Our own script unfolds its orbitals by projecting them on the host's Bloch states. A doped cell's band edge is where most of the weight of the host's edge state has gone, so the dopant's own states may lie in the gap beyond it. Where the dopant splits degenerate states, an edge or valley is the mean of those that fold onto one k-point of the cell. Changes are from the same cell with no dopant, and an edge's own shift is against the mean potential at the cores of the host's atoms beyond the dopant's neighbours. A share on an atom is that of the weight within all the atoms' spheres. Carriers count as free where over half of their orbital (or 35%, if that gives a whole number of them) lies on the host's few states nearest the edge, or nearly all on its nearest dozen, and the edge itself holds some. Two filled orbitals that share one such state evenly count as one. The plane waves reach 430 eV, with the PAW files Ga_d_GW, Hf_pv and O_GW. The undoped host's Fermi surface for that many carriers comes from fine k-meshes of its primitive cell, in the same method, at 0 K, and gives the rigid bands' values. The unfolded band's shift and slope at one pair of k-points then give the values with the dopant, and those with the same carriers in a uniform background in its place. Those points lie away from the array's Bragg planes, on HSE06's surface for the nearest of 0.5, 1, 2 or 3 carriers in the cell. An ordered array also slows an orbital just by mixing in the host's states that it folds nearby, as a random alloy wouldn't. So the slope is divided by that which the same mixture of up to 14 of the nearest would have in the rigid bands. The Fermi level and the edges keep the array's repulsion between those states, except among nearly level ones, whose mean is taken. The optical mass is ne²/ε₀ωp², with ωp unscreened, so a measured plasma edge lies lower by about √ε∞. It has no enhancement by phonons. None of these functionals has the carriers' dynamical screening, which narrows a real doped crystal's gap, and only the hybrid has part of their exchange. The absorption edge is the lowest vertical transition that the carriers don't block, whether or not it's allowed, with no excitons or band tails. The band that holds no carriers is taken to shift as its edge does. The array folds host states near the conduction edge onto each other, and the dopant's self-consistent potential mixes them. The scattering potential is the root-mean-square matrix element between those that first become nearly level, about 1.19 eV from the edge and 0.67 Å⁻¹ apart, times the cell's volume. Where a second band is nearly level at the same wavevector, the mean includes the element with it too, which may be zero by symmetry. In the Born approximation the rate of scattering between them goes as its square. It isn't a mobility, and says nothing of scattering between other states. It's left out where the dopant mixes them strongly with further levels. Levels are from the doped cell's valence edge, and their ranges are over the k-points that were run. The dopant's own are the states with over a quarter of their weight on it, within the energies that were looked at.", "known_error": "The masses missed our check against measured plasma energies: for 10 pairs of host and dopant, HSE06's median error was 32%, and the meta-GGAs' 19 to 34%. In HSE06, Mo in In₂O₃ got no mass, and counts as a miss. P in Ge was within 1%, Sn in In₂O₃ about 10% too light, C in GaAs 45% too heavy, and Nb in SrTiO₃ 65% too light. Two labs' masses for Al in ZnO themselves differ by a factor of 1.8. The rise of the absorption edge, or of the Fermi level over the valence edge, missed our check: for 10 donors in oxides and GaN, HSE06's was always above the measured one, by a median of 0.24 eV, or 82%, and the meta-GGAs' by 0.23 to 0.29 eV. It had the right order in 39 of the 41 pairs of one lab's samples that differ by over 0.05 eV. The gap's narrowing by carriers missed our check: for Si in β-Ga₂O₃ and Zn in GaAs, HSE06 gave only about 12% of that inferred from measurements, and the meta-GGAs about 5%. In our tests on F in ZnO and Al in Si, a cutoff of 620 eV with finer grids moved the meta-GGAs' change of gap, Fermi level and mass by at most 1%. For Al in 54 atoms of Si, a finer k-mesh moved HSE06's by 3%, 1% and under 1%. The array's shape matters. For 147 dopants in two shapes of cell, scaled to one concentration, r²SCAN's change of gap differed by a median of 0.012 eV (28% of it), and for one in ten by over 0.04 eV, or more than its own size. Between two shapes of cell, for 120 donors and acceptors in r²SCAN, the dopant's effect on the Fermi level differed by a median of 0.006 eV (2% of its depth), and for one in ten by over 0.04 eV (9%). Its effect on the mass differed by under 4% of the mass for nine in ten.", "HSE06, a screened hybrid": {"k_mesh": "2×2×2, shifted off Γ", "spin": "It was run without spin.", "outcome": "Each dopant gives 1 free electron to the host's conduction band, or 9.5×10²⁰ cm⁻³.", "undoped_gap_eV": 4.151, "gap_change_eV": -0.031, "conduction_edge": {"shift_eV": -0.069, "weight_kept_percent": 99, "on_the_dopant_percent": 0.7}, "valence_edge": {"shift_eV": -0.038, "weight_kept_percent": 96, "on_the_dopant_percent": 0.0}, "free_electrons": {"with_the_dopant": {"fermi_level_above_the_conduction_edge_eV": 1.048, "fermi_level_above_the_valence_edge_eV": 5.168, "absorption_edge's_rise_eV": 1.026, "optical_mass_in_electron_masses": 0.41, "unscreened_plasma_energy_eV": 1.79}, "undoped_in_a_uniform_background": {"gap_change_eV": -0.108, "fermi_level_above_the_conduction_edge_eV": 1.071, "absorption_edge's_rise_eV": 0.973, "optical_mass_in_electron_masses": 0.403, "unscreened_plasma_energy_eV": 1.8}, "undoped_with_rigid_bands": {"fermi_level_above_the_conduction_edge_eV": 1.044, "absorption_edge's_rise_eV": 1.053, "optical_mass_in_electron_masses": 0.412, "optical_mass_by_axis": {"along a": 0.423, "along b": 0.41, "normal to a and b": 0.404}, "unscreened_plasma_energy_eV": 1.78, "states_at_the_fermi_level_per_eV_cm3": 1.7e+21}}, "band_at_the_fermi_surface": {"slope_over_the_undoped_band's": 1.01, "with_only_the_seven_nearest_put_down_to_the_array": 1.0, "with_the_array's_own_slowing": 1.0, "weight_kept_percent": 98, "on_the_dopant_percent": 0.8, "mostly_in_its_shell": "d", "on_the_replaced_atom_when_undoped_percent": 1.3}, "scattering_potential_for_electrons_eV_ang3": 15.0, "dopant's_own_levels": [{"shell": "d", "lies": "in the conduction band", "mean_eV": 6.81, "range_eV": [6.72, 6.85], "filled_percent": 0, "on_the_dopant_percent": 58}, {"shell": "d", "lies": "in the conduction band", "mean_eV": 7.2, "range_eV": [7.11, 7.29], "filled_percent": 0, "on_the_dopant_percent": 49}], "energies_looked_at_eV": [-1.2, 7.6]}, "r²SCAN, a meta-GGA": {"k_mesh": "3×3×3, through Γ", "spin": "It was run without spin.", "outcome": "Each dopant gives 1 free electron to the host's conduction band, or 9.5×10²⁰ cm⁻³.", "undoped_gap_eV": 2.964, "gap_change_eV": 0.068, "conduction_edge": {"shift_eV": 0.028, "weight_kept_percent": 98, "on_the_dopant_percent": 0.7}, "valence_edge": {"shift_eV": -0.039, "weight_kept_percent": 96, "on_the_dopant_percent": 0.0}, "free_electrons": {"with_the_dopant": {"fermi_level_above_the_conduction_edge_eV": 1.021, "fermi_level_above_the_valence_edge_eV": 4.052, "absorption_edge's_rise_eV": 1.091, "optical_mass_in_electron_masses": 0.432, "unscreened_plasma_energy_eV": 1.74}, "undoped_in_a_uniform_background": {"gap_change_eV": -0.012, "fermi_level_above_the_conduction_edge_eV": 1.046, "absorption_edge's_rise_eV": 1.036, "optical_mass_in_electron_masses": 0.425, "unscreened_plasma_energy_eV": 1.76}, "undoped_with_rigid_bands": {"fermi_level_above_the_conduction_edge_eV": 1.043, "absorption_edge's_rise_eV": 1.045, "optical_mass_in_electron_masses": 0.425, "optical_mass_by_axis": {"along a": 0.436, "along b": 0.424, "normal to a and b": 0.416}, "unscreened_plasma_energy_eV": 1.76, "states_at_the_fermi_level_per_eV_cm3": 1.7e+21}, "rigid_bands'_change_with_spin_orbit_coupling": {"fermi_level's_depth_eV": 0.0, "optical_mass_percent": 0}}, "band_at_the_fermi_surface": {"slope_over_the_undoped_band's": 0.98, "with_only_the_seven_nearest_put_down_to_the_array": 0.98, "with_the_array's_own_slowing": 0.98, "weight_kept_percent": 98, "on_the_dopant_percent": 0.8, "mostly_in_its_shell": "d", "on_the_replaced_atom_when_undoped_percent": 1.3}, "scattering_potential_for_electrons_eV_ang3": 16.0, "dopant's_own_levels": [{"shell": "d", "lies": "in the conduction band", "mean_eV": 5.84, "range_eV": [5.34, 6.26], "filled_percent": 0, "on_the_dopant_percent": 52}], "energies_looked_at_eV": [-1.2, 6.5]}, "TASK, a meta-GGA made for band gaps": {"k_mesh": "3×3×3, through Γ", "spin": "It was run without spin.", "outcome": "Each dopant gives 1 free electron to the host's conduction band, or 9.5×10²⁰ cm⁻³.", "undoped_gap_eV": 4.059, "gap_change_eV": 0.044, "conduction_edge": {"shift_eV": 0.003, "weight_kept_percent": 98, "on_the_dopant_percent": 0.6}, "valence_edge": {"shift_eV": -0.041, "weight_kept_percent": 96, "on_the_dopant_percent": 0.0}, "free_electrons": {"with_the_dopant": {"fermi_level_above_the_conduction_edge_eV": 0.954, "fermi_level_above_the_valence_edge_eV": 5.057, "absorption_edge's_rise_eV": 1.001, "optical_mass_in_electron_masses": 0.445, "unscreened_plasma_energy_eV": 1.72}, "undoped_in_a_uniform_background": {"gap_change_eV": -0.034, "fermi_level_above_the_conduction_edge_eV": 0.976, "absorption_edge's_rise_eV": 0.945, "optical_mass_in_electron_masses": 0.437, "unscreened_plasma_energy_eV": 1.73}, "undoped_with_rigid_bands": {"fermi_level_above_the_conduction_edge_eV": 0.971, "absorption_edge's_rise_eV": 0.974, "optical_mass_in_electron_masses": 0.438, "optical_mass_by_axis": {"along a": 0.456, "along b": 0.433, "normal to a and b": 0.427}, "unscreened_plasma_energy_eV": 1.73, "states_at_the_fermi_level_per_eV_cm3": 1.8e+21}}, "band_at_the_fermi_surface": {"slope_over_the_undoped_band's": 0.99, "with_only_the_seven_nearest_put_down_to_the_array": 0.98, "with_the_array's_own_slowing": 0.98, "weight_kept_percent": 98, "on_the_dopant_percent": 0.8, "mostly_in_its_shell": "d", "on_the_replaced_atom_when_undoped_percent": 1.3}, "scattering_potential_for_electrons_eV_ang3": 19.0, "dopant's_own_levels": [{"shell": "d", "lies": "in the conduction band", "mean_eV": 6.7, "range_eV": [6.27, 7.1], "filled_percent": 0, "on_the_dopant_percent": 52}], "energies_looked_at_eV": [-1.2, 7.6]}, "LAK, a meta-GGA made for gaps and bonding": {"k_mesh": "3×3×3, through Γ", "spin": "It was run without spin.", "outcome": "Each dopant gives 1 free electron to the host's conduction band, or 9.5×10²⁰ cm⁻³.", "undoped_gap_eV": 3.245, "gap_change_eV": 0.071, "conduction_edge": {"shift_eV": 0.032, "weight_kept_percent": 98, "on_the_dopant_percent": 0.7}, "valence_edge": {"shift_eV": -0.039, "weight_kept_percent": 96, "on_the_dopant_percent": 0.0}, "free_electrons": {"with_the_dopant": {"fermi_level_above_the_conduction_edge_eV": 1.002, "fermi_level_above_the_valence_edge_eV": 4.319, "absorption_edge's_rise_eV": 1.076, "optical_mass_in_electron_masses": 0.434, "unscreened_plasma_energy_eV": 1.74}, "undoped_in_a_uniform_background": {"gap_change_eV": -0.005, "fermi_level_above_the_conduction_edge_eV": 1.026, "absorption_edge's_rise_eV": 1.023, "optical_mass_in_electron_masses": 0.426, "unscreened_plasma_energy_eV": 1.75}, "undoped_with_rigid_bands": {"fermi_level_above_the_conduction_edge_eV": 1.024, "absorption_edge's_rise_eV": 1.026, "optical_mass_in_electron_masses": 0.427, "optical_mass_by_axis": {"along a": 0.436, "along b": 0.425, "normal to a and b": 0.419}, "unscreened_plasma_energy_eV": 1.75, "states_at_the_fermi_level_per_eV_cm3": 1.7e+21}}, "band_at_the_fermi_surface": {"slope_over_the_undoped_band's": 0.98, "with_only_the_seven_nearest_put_down_to_the_array": 0.98, "with_the_array's_own_slowing": 0.98, "weight_kept_percent": 98, "on_the_dopant_percent": 0.9, "mostly_in_its_shell": "d", "on_the_replaced_atom_when_undoped_percent": 1.3}, "scattering_potential_for_electrons_eV_ang3": 15.0, "dopant's_own_levels": [{"shell": "d", "lies": "in the conduction band", "mean_eV": 6.06, "range_eV": [5.55, 6.53], "filled_percent": 0, "on_the_dopant_percent": 53}], "energies_looked_at_eV": [-1.2, 6.8]}, "agreement": "The methods agree on the number of free carriers. At the undoped lattice the gap narrows in HSE06, and widens in r²SCAN, TASK and LAK. Against the rigid bands', the optical mass changes by no more than 8% in HSE06, r²SCAN, TASK and LAK."}, "run_times": ["PBEsol relaxation of a doped cell in VASP, 12 runs (60 atoms): 355 to 1,018 s each on 8 vCPUs (AMD EPYC, Intel Xeon).", "r²SCAN relaxation of a doped cell in VASP, 9 runs (60 to 100 atoms): 503 to 6,868 s each on 32 vCPUs (AMD EPYC, Intel Xeon).", "r²SCAN bands of the doped cell in VASP (100 atoms): 1,467 s on 32 vCPUs (AMD EPYC).", "r²SCAN bands of the undoped cell in VASP (100 atoms): 1,295 s on 32 vCPUs (AMD EPYC).", "r²SCAN bands of the undoped cell with carriers in a uniform background in VASP (100 atoms): 778 s on 32 vCPUs (Intel Xeon).", "TASK bands of the doped cell in VASP (100 atoms): 1,650 s on 32 vCPUs (AMD EPYC).", "TASK bands of the undoped cell in VASP (100 atoms): 990 s on 32 vCPUs (AMD EPYC).", "TASK bands of the undoped cell with carriers in a uniform background in VASP (100 atoms): 1,483 s on 32 vCPUs (AMD EPYC).", "LAK bands of the doped cell in VASP (100 atoms): 1,463 s on 32 vCPUs (AMD EPYC).", "LAK bands of the undoped cell in VASP (100 atoms): 1,536 s on 32 vCPUs (AMD EPYC).", "LAK bands of the undoped cell with carriers in a uniform background in VASP (100 atoms): 1,179 s on 32 vCPUs (AMD EPYC).", "HSE06 bands of the doped cell in VASP (100 atoms): 22,957 s on 32 vCPUs (AMD EPYC).", "HSE06 bands of the undoped cell in VASP (100 atoms): 15,201 s on 32 vCPUs (AMD EPYC).", "HSE06 bands of the undoped cell with carriers in a uniform background in VASP (100 atoms): 10,836 s on 32 vCPUs (AMD EPYC).", "r²SCAN stress of the doped cell in VASP (100 atoms): 2,252 s on 32 vCPUs (AMD EPYC).", "r²SCAN stress of the undoped cell in VASP (100 atoms): 1,698 s on 32 vCPUs (AMD EPYC)."]}